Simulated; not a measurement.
{"formula": "Zr11Os4", "space_group": "Fm-3m", "property": "Raman spectrum", "method": {"name": "harmonic modes at Γ, from force constants by displacements in r²SCAN", "program": "The DFT code, with our own scripts for the modes and their symmetries", "known_error": "In our tests on 8 metals, half of 23 measured Raman lines were met within 2.1%, but three were 13 to 15% off."}, "notes": ["The lines' areas aren't calculated.", "Scattering by magnons is left out.", "The k-points can move a metal's low modes far: in our tests a denser mesh raised one by half in one metal, and made a large imaginary one real in another.", "The values leave out spin–orbit coupling."], "caution": "Some of these results are doubtful; see the notes after them.", "structure": {"cell": {"a": 13.474}, "sites": [["Zr", "24e", 0.2, 0, 0], ["Zr", "32f", 0.163, 0.163, 0.163], ["Zr", "32f", 0.3833, 0.3833, 0.3833], ["Os", "4a", 0, 0, 0], ["Os", "4b", 0.5, 0.5, 0.5], ["Os", "24d", 0, 0.25, 0.25]], "relaxed_in": "r²SCAN", "starting_structure": "a calculated one from the Materials Project"}, "values": {"lines_allowed_by_symmetry": 11, "strongest_line_cm-1": null, "strongest_line_percent_of_area": null, "strongest_line_efficiency_1e-9_per_cm_per_sr": null, "total_efficiency_1e-9_per_cm_per_sr": null, "lines": [{"frequency_cm-1": 45, "symmetry": "T2g", "kinetic_energy_and_motion": "Zr 100%"}, {"frequency_cm-1": 120, "symmetry": "Eg", "kinetic_energy_and_motion": "Zr 100%"}, {"frequency_cm-1": 125, "symmetry": "T2g", "kinetic_energy_and_motion": "Zr 100%"}, {"frequency_cm-1": 125, "symmetry": "A1g", "kinetic_energy_and_motion": "Zr 100%"}, {"frequency_cm-1": 163, "symmetry": "T2g", "kinetic_energy_and_motion": "Zr 100%"}, {"frequency_cm-1": 165, "symmetry": "T2g", "kinetic_energy_and_motion": "Zr 100%"}, {"frequency_cm-1": 179, "symmetry": "Eg", "kinetic_energy_and_motion": "Zr 100%"}, {"frequency_cm-1": 189, "symmetry": "A1g", "kinetic_energy_and_motion": "Zr 100%"}, {"frequency_cm-1": 214, "symmetry": "Eg", "kinetic_energy_and_motion": "Zr 100%"}, {"frequency_cm-1": 216, "symmetry": "T2g", "kinetic_energy_and_motion": "Zr 100%"}, {"frequency_cm-1": 233, "symmetry": "A1g", "kinetic_energy_and_motion": "Zr 100%"}], "optical_modes_by_where_symmetry_allows_them": {"Raman": "3A1g + 3Eg + 5T2g", "infrared": "10T1u", "neither Raman nor infrared": "3A2u + 3Eu + 3T1g + 5T2u"}}, "ground_state": {"method": "r²SCAN", "program": "dft", "energy_above_hull_meV_per_atom": 6, "magnetic_order": "ferrimagnetic", "kind_of_order_is_decided_in_this_method": false}, "notes_on_the_results": {"notes": ["In r²SCAN the crystal has no gap, so any laser would be in resonance.", "A separate calculation of its harmonic spectrum, by frozen waves, found no imaginary mode at its own wavevectors.", "The remaining notes are on the crystal's structure and ground state.", "The magnetic order is undecided, since the lowest states are too close to rank with confidence. DFT often gives a metal weak moments that the real one lacks, so this one's may not be real."]}, "run_times": {"this_property": ["r²SCAN finite-difference Γ-point phonons with their ground state (30 atoms, 6×6×6 k-mesh, spin-polarised): 57 min on 16 vCPUs (Intel Xeon)."]}}